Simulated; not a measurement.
{"formula": "ZnAs2", "space_group": "P2_1/c", "property": "relaxed structure and ground state", "method": {"name": "r²SCAN+rVV10", "program": "dft", "in_general": "The crystal is relaxed with density functional theory in a plane-wave PAW code, using r²SCAN+rVV10, with spin. That is r²SCAN, a meta-GGA functional, with the nonlocal rVV10 term for dispersion forces. DFT starts from a learned potential's guess (PET-MAD or PET-OMat) where that lies near the starting structure, and from the starting structure too where the guess goes far. A few collinear magnetic orders are tried wherever a moment survives, and the relaxation keeps the starting symmetry unless such an order lowers it. All this is at 0 K, for perfectly ordered crystals, without zero-point energy, spin–orbit coupling or a Hubbard U."}, "structure": {"cell": {"a": 9.239, "b": 7.65, "c": 7.976, "beta": 102.47}, "sites": [["Zn", "4e", 0.0816, 0.2494, 0.3945], ["Zn", "4e", 0.389, 0.6007, 0.2233], ["As", "4e", 0.0669, 0.7439, 0.8925], ["As", "4e", 0.2378, 0.5122, 0.4324], ["As", "4e", 0.2438, 0.5072, 0.9371], ["As", "4e", 0.3856, 0.5753, 0.7195]], "relaxed_in": "r²SCAN+rVV10", "starting_structure": "a measured one from the Crystallography Open Database", "before_relaxation": {"space_group": "P2_1/c", "cell": {"a": 9.287, "b": 7.691, "c": 8.01, "beta": 102.28}, "sites": [["Zn", "4e", 0.0809, 0.2479, 0.3957], ["Zn", "4e", 0.3925, 0.5963, 0.2207], ["As", "4e", 0.0691, 0.7468, 0.8919], ["As", "4e", 0.2401, 0.513, 0.4345], ["As", "4e", 0.2414, 0.5082, 0.9368], ["As", "4e", 0.3803, 0.5776, 0.7226]]}}, "values": {"volume_Å3_per_atom": 22.94, "density_g_per_cm3": 5.19, "formation_energy_eV_per_atom": -0.201, "cohesive_energy_eV_per_atom": 2.8, "band_gap_eV": 0.5, "least_direct_gap_eV": 0.5, "magnetic_order": "none"}, "measured": ["Measured at an unlisted temperature: a = 9.287 Å, b = 7.691 Å, c = 8.010 Å and β = 102.28° (Fleet, Acta Crystallographica B 30, 122, 1974; COD 2106677). The relaxed volume is 1.5% smaller. In the measured cell, the relaxed fractional coordinates put every atom within 0.07 Å of its measured place."], "notes_on_the_results": {"notes": ["Relaxed ZnAs₂: space group P2_1/c, 24 atoms in the primitive cell, 22.94 Å³ per atom, 5.19 g/cm³", "Neighbours: Zn1 has 4 As (2 at 2.40 and 2 at 2.45 Å) [ZnAs₄ tetrahedron]. Zn2 has 4 As (1 at 2.44, 1 at 2.48 and 2 at 2.49 Å) [ZnAs₄ tetrahedron, angles 105 to 124°]. As1 has 2 Zn at 2.40 Å and 2 As at 2.41 and 2.42 Å. As2 has 2 As at 2.42 and 2.45 Å and 2 Zn at 2.45 and 2.49 Å. As3 has 2 As at 2.41 and 2.45 Å and 2 Zn at 2.45 and 2.49 Å. As4 has 2 Zn at 2.44 and 2.48 Å and 2 As at 2.45 Å. The shortest Zn–Zn distance is 3.99 Å.", "Formation energy: −0.201 eV per atom, from hcp Zn (space group P6_3/mmc) and grey As (space group R-3m).", "Magnetism: no moments survive from a start with parallel spins.", "Band gap (r²SCAN+rVV10): 0.50 eV, direct, at Γ."]}, "run_times": {"this_calculation": ["The learned potential PET-MAD, first guess at the structure, which DFT may not use (24 atoms): 23 s on 4 vCPUs (AMD EPYC).", "r²SCAN+rVV10 single point, 3 runs (24 atoms): from 12 s (80 k-points) to 26 s (3×3×3 k-mesh, spin-polarised) on 16 vCPUs (AMD EPYC), summing to 61 s.", "r²SCAN+rVV10 relaxation (24 atoms, 36 k-points, 5 steps): 29 s on 16 vCPUs (AMD EPYC).", "r²SCAN+rVV10 single point with band energies, 2 runs (24 atoms, 40 k-points): 15 s (bands at 5 k-points) and 44 s (bands at 99 k-points) on 16 vCPUs.", "Together these used 41 vCPU-minutes."]}}